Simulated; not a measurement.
{"formula": "ScW2", "space_group": "Fd-3m", "property": "Bader charges", "method": {"name": "r²SCAN, with Bader's analysis of the density", "program": "our DFT code", "known_error": "In our tests on over 100 crystals, our DFT code's and VASP's mean charges of an element differed by 0.01 e in the median, and by about 0.3 e at most, in perchlorates, where our DFT code's match a calculation with all the electrons."}, "notes": ["A Bader charge is not an oxidation state: in a salt it's usually smaller, and in an alloy it also counts how the atoms share the space.", "Our own script averages the atoms' charges, and gives any maximum of the density on a bond between two like atoms of a non-metal or metalloid to those atoms.", "Electrons between the atoms, as in an electride, count as an atom's unless the density has a maximum there.", "The values leave out spin–orbit coupling."], "values": {"mean_charges_e": {"Sc": 1.56, "W": -0.78}, "mean_basin_volumes_Å3": {"Sc": 11.1, "W": 22.0}}, "structure": {"origin_choice": 2, "cell": {"a": 7.614}, "sites": [["Sc", "8a", 0.125, 0.125, 0.125], ["W", "16d", 0.5, 0.5, 0.5]], "relaxed_in": "r²SCAN", "starting_structure": "a calculated one from the Open Quantum Materials Database"}, "ground_state": {"method": "r²SCAN", "program": "our DFT code", "energy_above_hull_meV_per_atom": 86, "magnetic_order": "none"}, "run_times": {"this_property": ["Our DFT code, r²SCAN single point with Bader charges (6 atoms, 9×9×9 k-mesh): 15 s on 4 vCPUs (Intel Xeon)."]}}